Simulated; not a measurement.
{"formula": "PdCu9Au2", "space_group": "P4/mmm", "property": "plasma frequency and Fermi velocity", "method": {"name": "r²SCAN", "program": "The DFT code and BoltzTraP2 26.3.1", "known_error": "In our tests on 28 metals, its plasma frequencies missed the measured ones by 13% in the median and were mostly too high, most of all in the magnets Fe and FeSn, at 1.7 and 2.6 times the measured."}, "notes": ["BoltzTraP2 interpolated the bands from 819 irreducible k-points. The sums over the Fermi surface are at 300 K, without spin–orbit coupling. The plasma frequency is Drude's, unscreened. All electrons are taken to have one mean free path λ, which isn't calculated. Correlations that make electrons heavier are left out."], "structure": {"cell": {"a": 3.715, "c": 11.125}, "sites": [["Pd", "1a", 0, 0, 0], ["Cu", "1c", 0.5, 0.5, 0], ["Cu", "2e", 0, 0.5, 0.5], ["Cu", "2h", 0.5, 0.5, 0.3303], ["Cu", "4i", 0, 0.5, 0.1622], ["Au", "2g", 0, 0, 0.3311]], "relaxed_in": "r²SCAN", "starting_structure": "a calculated one from the Alexandria database"}, "values": {"plasma_frequency_eV": 6.25, "rms_fermi_velocity_1e5_m_per_s": 9.53, "resistivity_times_mean_free_path_1e-16_ohm_m2": 12.8, "lowest_plasma_frequency_eV": 6.06, "highest_plasma_frequency_eV": 6.34, "resistivity_times_mean_free_path_along_best_axis_1e-16_ohm_m2": 12.2, "resistivity_times_mean_free_path_along_worst_axis_1e-16_ohm_m2": 13.9}, "ground_state": {"method": "r²SCAN", "program": "dft", "energy_above_hull_meV_per_atom": 0, "magnetic_order": "none"}, "notes_on_the_results": {"notes": ["The plasma frequency is 6.34 eV in the ab plane and 6.06 along c, with a root mean square of 6.25. On their own k-mesh, these sums have 0.21 states per eV and atom at the Fermi level.", "The resistivity times λ is 12.2 × 10⁻¹⁶ Ω m² in the ab plane and 13.9 along c, with a harmonic mean of 12.8."]}, "run_times": {"this_property": ["r²SCAN single point with band energies (12 atoms, 288 k-points, bands at 60 k-points): 26 s on 4 vCPUs (AMD EPYC).", "r²SCAN single point with band energies, 7 runs (12 atoms, 288 k-points): from 12 s (bands at 140 k-points) to 25 s (bands at 410 k-points) on 16 vCPUs (AMD EPYC), summing to 2.6 min.", "BoltzTraP2, band interpolation and Boltzmann transport, 4 runs (12 atoms, 8 bands): from 16 s (60 irreducible k-points) to 20 s (140 irreducible k-points) on 4 vCPUs (Intel Xeon), summing to 72 s.", "Together these used 48 vCPU-minutes."]}}